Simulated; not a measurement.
{"formula": "Ba3AlS5", "space_group": "I4/mcm", "property": "relaxed structure and formation energy", "method": {"name": "r²SCAN+rVV10", "program": "dft"}, "notes": ["A learned potential took the relaxation's first steps, and DFT finished it. No distortion of lower symmetry was looked for, except any that an order of spins or orbitals brings, so the crystal may be unstable against one.", "The hull is built from a list of measured and predicted phases of these elements, in the same method. Most of those were relaxed by a learned potential and then loosely by DFT, which in a few left the potential's cell as it was.", "The states at the Fermi level are averaged over about 0.1 eV.", "A label such as Ba1 counts that element's sites, in the structure's order.", "The formation energy is relative to bcc Ba, fcc Al and orthorhombic S₈.", "Our list of phases has no other structure of this formula, so none was compared.", "r²SCAN+rVV10 can give a metal moments that are too large, or that the real one lacks, and can choose the wrong order."], "values": {"formation_energy_eV_per_atom": -1.99, "energy_above_hull_meV_per_atom": 88, "cohesive_energy_eV_per_atom": 4.86, "band_gap_eV": 0.0, "states_at_fermi_level_per_eV_per_atom": 0.74, "unenhanced_sommerfeld_coefficient_mJ_per_K2_per_mol_of_atoms": 1.75, "density_g_per_cm3": 4.12, "volume_Å3_per_atom": 26.82, "magnetic_order": "ferromagnetic", "kind_of_order_is_decided_in_this_method": true, "net_moment_μB_per_formula_unit": 0.98, "dimensions_of_bonding": 3, "is_polar": false, "nearest_neighbours_Å": {"Al–S": 2.23, "Ba–S": 3.06}, "neighbours": {"Ba1": "10 S (2 at 3.43 and 8 at 3.48 Å)", "Ba2": "8 S (2 at 3.06, 2 at 3.15 and 4 at 3.31 Å)", "Al": "4 S at 2.23 Å [AlS₄ tetrahedron, angles 104 to 112°]", "S1": "6 Ba (4 at 3.15 and 2 at 3.43 Å)", "S2": "1 Al at 2.23 Å and 5 Ba (1 at 3.06, 2 at 3.31 and 2 at 3.48 Å)"}, "shortest_distances_of_other_pairs_Å": {"Ba–Ba": 3.81, "Ba–Al": 3.93}, "lowest_mixture_of_other_formulas": [{"formula": "Ba5Al2S8", "space_group": "Cmce", "share_of_atoms": 0.833, "formation_energy_eV_per_atom": -2.154, "structure_is_by_analogy": true}, {"formula": "BaS3", "space_group": "P-42_1m", "share_of_atoms": 0.111, "formation_energy_eV_per_atom": -1.321, "structure_is_from": "the Materials Project"}, {"formula": "BaS", "space_group": "Fm-3m", "share_of_atoms": 0.056, "formation_energy_eV_per_atom": -2.448, "structure_is_from": "the Materials Project"}], "energy_above_that_mixture_meV_per_atom": 88}, "structure": {"cell": {"a": 8.384, "c": 13.736}, "sites": [["Ba", "4a", 0, 0, 0.25], ["Ba", "8h", 0.1606, 0.6606, 0], ["Al", "4b", 0, 0.5, 0.25], ["S", "4c", 0, 0, 0], ["S", "16l", 0.1481, 0.6481, 0.35]], "relaxed_in": "r²SCAN+rVV10", "before_relaxation": {"source": "a calculated one from the Alexandria database", "space_group": "I4/mcm", "cell": {"a": 8.528, "c": 13.833}, "sites": [["Ba", "4a", 0, 0, 0.25], ["Ba", "8h", 0.163, 0.663, 0], ["Al", "4b", 0, 0.5, 0.25], ["S", "4c", 0, 0, 0], ["S", "16l", 0.1465, 0.6465, 0.3498]]}}, "notes_on_the_results": {"notes": ["Through its 10 S, Ba1 shares faces with 8 Ba, edges with 4 Ba and 4 Al, and corners with 10 Ba. Through its 8 S, Ba2 shares faces with 9 Ba, edges with 2 Al, and corners with 6 Ba and 2 Al. Through its 4 S, Al shares edges with 8 Ba, and corners with 4 Ba."], "on_the_method": {"known_error": "On compounds with a large volume per atom in our tests, it missed measured formation enthalpies by 0.06 eV per atom and volumes by 1.7% on average. Its competing phases and elements may have used any of our builds. Put on one zero, their energies agreed within 0.13 meV per atom in nine of ten, but about one magnetic run in fifty ended in another state."}}, "run_times": {"relaxation_and_ground_state": ["The learned potential PET-MAD, first guess at the structure, which DFT may not use (18 atoms): 18 s on 4 vCPUs (Intel Xeon).", "r²SCAN+rVV10 single point, 2 runs (18 atoms): 10 s (75 k-points, light settings) and 19 s (3×3×3 k-mesh, spin-polarised) on 4 vCPUs (Intel Xeon).", "r²SCAN+rVV10 single point, 12 runs (spin-polarised): from 7 s (18 atoms, 128 k-points, light settings) to 48 s (72 atoms, 32 k-points, light settings) on 16 vCPUs, summing to 3.6 min.", "r²SCAN+rVV10 relaxation (18 atoms, 75 k-points, spin-polarised, 5 steps): 13 s on 16 vCPUs (AMD EPYC).", "r²SCAN+rVV10 single point (18 atoms, 75 k-points, spin-polarised, light settings): 23 s on 16 vCPUs (AMD EPYC).", "r²SCAN+rVV10 single point with band energies, 2 runs (18 atoms, 200 k-points, spin-polarised): 14 s (bands at 3 k-points) and 31 s (bands at 61 k-points) on 16 vCPUs (AMD EPYC).", "Together these used 83 vCPU-minutes."]}}